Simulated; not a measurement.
{"formula": "RbMgAsI6", "space_group": "P312", "property": "effective masses", "method": {"name": "r²SCAN+rVV10 without spin–orbit coupling or phonons, as the bare bands' conductivity masses, averaged over each edge's carriers at 300 K", "program": "The DFT code and BoltzTraP2 26.3.1", "known_error": "We have no test on bands as narrow as its holes', whose masses depend strongly on the functional, and whose real carriers often hop as small polarons, while in our tests the electrons' masses of 12 semiconductors were 8% off HSE06's."}, "notes": ["A carrier's mass is the harmonic mean over directions.", "The distance to the next band is the least at one k-point, among the states within 0.1 eV of the edge.", "Spin–orbit coupling on its heavy atoms can change the masses markedly.", "Coordinates of k are in the reciprocal axes of the conventional cell.", "The remaining notes are on the crystal's structure and ground state.", "The gap of a halide in r²SCAN+rVV10 is typically 25 to 35% too narrow, by our tests.", "With spin–orbit coupling a gap in r²SCAN+rVV10 is usually too narrow, so it needn't be nearer the real one than the gap without."], "structure": {"cell": {"a": 7.432, "c": 7.933}, "sites": [["Rb", "1a", 0, 0, 0], ["Mg", "1d", "1/3", "2/3", 0.5], ["As", "1f", "2/3", "1/3", 0.5], ["I", "6l", 0.3695, 0.003, 0.7104]], "relaxed_in": "r²SCAN+rVV10", "starting_structure": "a calculated one from the Alexandria database"}, "values": {"electron_mass_mₑ": 1.5, "electron_masses_by_direction_mₑ": {"in the ab plane": 1.8, "along c": 1.1}, "electron_density_of_states_mass_mₑ": 3.1, "effective_density_of_conduction_states_at_300_K_per_cm3": 1.4e+20, "conduction_bottom_at": "near k = (0.32, 0.32, 0.22)", "distance_to_the_next_conduction_band_eV": 0.15, "hole_mass_mₑ": 8.8, "hole_masses_by_direction_mₑ": {"in the ab plane": 6.6, "along c": 27}, "hole_density_of_states_mass_mₑ": 16, "effective_density_of_valence_states_at_300_K_per_cm3": 1.5e+21, "valence_top_at": "near k = (0.19, 0.19, 0.39)", "distance_to_the_next_valence_band_eV": 0.01}, "ground_state": {"method": "r²SCAN+rVV10", "program": "dft", "energy_above_hull_meV_per_atom": 56, "magnetic_order": "none"}, "run_times": {"this_property": ["r²SCAN+rVV10 single point with band energies, 2 runs (9 atoms, 3×3×3 k-mesh): 12 s (bands at 2 k-points) and 27 s (bands at 24 k-points) on 4 vCPUs (Intel Xeon).", "r²SCAN+rVV10 single point with band energies, 4 runs (9 atoms, 3×3×3 k-mesh): from 35 s (bands at 257 k-points) to 54 s (bands at 320 k-points) on 16 vCPUs (Intel Xeon), summing to 2.7 min.", "BoltzTraP2, band interpolation and Boltzmann transport (9 atoms, 9 bands, 395 irreducible k-points): 10 s on 4 vCPUs (AMD EPYC).", "Together these used 47 vCPU-minutes."]}}